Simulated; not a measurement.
{"formula": "Li2PbNpBr8", "space_group": "P-1", "property": "relaxed structure and formation energy", "method": {"name": "r²SCAN+rVV10", "program": "dft", "known_error": "On compounds of Pa to Cm in our tests, with or without rVV10, it missed over 50 measured formation enthalpies by 0.07 to 0.08 eV per atom and 147 volumes by 2.2% on average."}, "notes": ["A learned potential took the relaxation's first steps, and DFT finished it. No distortion of lower symmetry was looked for, except any that an order of spins or orbitals brings, so the crystal may be unstable against one.", "The values with spin–orbit coupling rest on a further run, with no atom moved and the spins started along c. All the others leave it out. With Pa to Cm we haven't tested the coupling's effect on the formation energy against measurement, and it can differ much between functionals and between programs.", "The hull is built from a list of measured and predicted phases of these elements, in the same method. Most of those were relaxed by a learned potential and then loosely by DFT, which in a few left the potential's cell as it was.", "In our tests the cohesive energies of Th to Cm missed by up to 1 eV per atom.", "Without spin–orbit coupling, which lowers free atoms of Tl, Pb, Bi and Po, the cohesive energy is too high.", "A label such as Br1 counts that element's sites, in the structure's order.", "The formation energy is relative to bcc Li, fcc Pb, α-Np and solid Br₂.", "Our list of phases has no other structure of this formula, so none was compared.", "A partly filled 5f shell has several states in r²SCAN, and a calculation can end in one that is up to 0.1 eV per atom above the lowest, with another gap and another ranking of the magnetic orders.", "The moments on neptunium are the spins alone, without the orbital moment, which opposes the spin and is usually as large or larger. The real moments on neptunium, and their order, may be quite different, or they may vanish.", "Neptunium has no stable isotope, so this crystal is radioactive.", "r²SCAN+rVV10 can choose the wrong magnetic order, or give one to a crystal that really has none."], "caution": "Some of these results are doubtful; see the notes after them.", "structure": {"cell": {"a": 6.766, "b": 6.878, "c": 8.703, "alpha": 71.86, "beta": 89.97, "gamma": 78.56}, "sites": [["Li", "2i", 0.4611, 0.3475, 0.176], ["Pb", "1a", 0, 0, 0], ["Np", "1b", 0, 0, 0.5], ["Br", "2i", 0.0957, 0.269, 0.2035], ["Br", "2i", 0.126, 0.2351, 0.6709], ["Br", "2i", 0.3775, 0.7531, 0.5399], ["Br", "2i", 0.4151, 0.7369, 0.0695]], "relaxed_in": "r²SCAN+rVV10", "before_relaxation": {"source": "a calculated one from the Alexandria database", "space_group": "P-1", "cell": {"a": 7.022, "b": 7.255, "c": 8.861, "alpha": 72.39, "beta": 89.79, "gamma": 78.37}, "sites": [["Li", "2i", 0.4603, 0.3521, 0.1739], ["Pb", "1a", 0, 0, 0], ["Np", "1b", 0, 0, 0.5], ["Br", "2i", 0.117, 0.2396, 0.2115], ["Br", "2i", 0.123, 0.2197, 0.673], ["Br", "2i", 0.3603, 0.7515, 0.5521], ["Br", "2i", 0.3952, 0.7274, 0.0639]]}}, "values": {"formation_energy_eV_per_atom": -1.491, "energy_above_hull_meV_per_atom": 45, "cohesive_energy_eV_per_atom": 3.42, "band_gap_eV": 1.37, "gap_is_direct": false, "least_direct_gap_eV": 1.39, "density_g_per_cm3": 4.84, "volume_Å3_per_atom": 31.37, "magnetic_order": "ferromagnetic", "kind_of_order_is_decided_in_this_method": false, "net_moment_μB_per_formula_unit": 3.0, "formation_energy_with_spin_orbit_eV_per_atom": -1.463, "band_gap_with_spin_orbit_eV": 1.29, "dimensions_of_bonding": 3, "is_polar": false, "nearest_neighbours_Å": {"Li–Br": 2.49, "Np–Br": 2.73, "Pb–Br": 2.97}, "neighbours": {"Li": "4 Br at 2.49 to 2.63 Å [LiBr₄, with angles of 99 to 132°]", "Pb": "6 Br (2 at 2.97, 2 at 3.03 and 2 at 3.08 Å) [PbBr₆ octahedron, angles 79 to 101°]", "Np": "6 Br (2 at 2.73, 2 at 2.76 and 2 at 2.83 Å) [NpBr₆ octahedron]", "Br1": "1 Li at 2.63 Å, 1 Np at 2.83 Å and 1 Pb at 3.08 Å", "Br2": "1 Np at 2.76 Å and 1 Pb at 3.03 Å", "Br3": "1 Li at 2.53 Å and 1 Np at 2.73 Å", "Br4": "2 Li at 2.49 and 2.50 Å (81° apart) and 1 Pb at 2.97 Å"}, "shortest_distances_of_other_pairs_Å": {"Li–Li": 3.24}, "lowest_mixture_of_other_formulas": [{"formula": "Li2NpBr6", "space_group": "P-31c", "share_of_atoms": 0.75, "formation_energy_eV_per_atom": -1.696, "structure_is_by_analogy": true}, {"formula": "PbBr2", "space_group": "Pnma", "share_of_atoms": 0.25, "formation_energy_eV_per_atom": -1.055, "structure_is_from": "the Materials Project"}], "energy_above_that_mixture_meV_per_atom": 45}, "notes_on_the_results": {"notes": ["Another state ties with parallel spins, which are shown by convention.", "The lowest orders that were compared lie within 1 meV per magnetic atom of each other, so in this method the crystal would order only below about 10 K, if at all, unless other pairs of spins couple more strongly.", "Through its 4 Br, Li shares an edge with 1 Li, and corners with 3 Pb and 2 Np. Through its 6 Br, Pb shares edges with 2 Np, and corners with 6 Li. Through its 6 Br, Np shares edges with 2 Pb, and corners with 4 Li.", "The magnetic order is undecided, since the lowest states are too close to rank with confidence.", "The gap depends on the order: in r²SCAN+rVV10 and on the same k-points, another state, with opposed spins and no net moment, has a gap that is 0.05 eV wider.", "The band gap is indirect, from the zone-boundary point k = (0.5, 0, −0.5) to the zone-boundary point k = (0, 0.5, 0). Both edges of the gap belong to the majority spin. The least direct gap within one spin lies at the zone-boundary point k = (0.5, 0, −0.5). r²SCAN puts the filled 5f levels of neptunium too high and the empty ones too low, so the real gap may be much wider than r²SCAN's, as it was by 1.5 to 2 eV in our tests of three dioxides. Here k is in the reciprocal axes of the conventional cell."]}, "run_times": {"relaxation_and_ground_state": ["The learned potential PET-OMat, first guess at the structure, which DFT may not use (12 atoms): 7 s on 4 vCPUs (AMD EPYC).", "r²SCAN+rVV10 single point, 17 runs (spin-polarised): from 21 s (12 atoms, 24 k-points, light settings) to 11 min (24 atoms, 72 k-points) on 16 vCPUs, summing to 31 min.", "r²SCAN+rVV10 single point (12 atoms, 24 k-points, light settings): 77 s on 4 vCPUs (Intel Xeon).", "r²SCAN+rVV10 relaxation (12 atoms, 24 k-points, spin-polarised, 8 steps): 2.6 min on 16 vCPUs (AMD EPYC).", "r²SCAN+rVV10 single point with band energies, 3 runs (12 atoms, spin-polarised): from 98 s (18 k-points, bands at 18 k-points) to 4.3 min (144 k-points, bands at 30 k-points) on 16 vCPUs, summing to 8.4 min.", "r²SCAN+rVV10+SOC single point with band energies (12 atoms, 18 k-points, bands at 18 k-points): 79 s on 16 vCPUs (AMD EPYC).", "Together these used 12 vCPU-hours."]}}